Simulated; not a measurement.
{"formula": "MnFeSiO4", "space_group": "Pnma", "property": "magnetic ground state among collinear orders", "method": {"name": "r²SCAN+U (U = 1.7 eV on Mn and 2.5 eV on Fe)", "program": "dft", "known_error": "On oxides and halides with a U in our tests, it told rightly whether a magnet has a net moment or is an antiferromagnet in 158 of 184, missed measured ordered moments by 0.3 μB on average, and gave an order to 10 of 11 that really have none. Its competing phases and elements may have used any of our builds. Put on one zero, their energies agreed within 0.13 meV per atom in nine of ten, but about one magnetic run in fifty ended in another state."}, "notes": ["The moments are spins alone, and a site's is that within a sphere whose radius is about 0.4 of its atom's shortest bond.", "A label such as O1 counts that element's sites, in the structure's order.", "In our tests on oxides, the gap in r²SCAN with a U missed measured ones by 0.5 eV on average, and was about as often too wide as too narrow."], "caution": "Some of these results are doubtful; see the notes after them.", "structure": {"cell": {"a": 10.641, "b": 6.154, "c": 4.861}, "sites": [["Mn", "4c", 0.2202, 0.25, 0.4914], ["Fe", "4a", 0, 0, 0], ["Si", "4c", 0.4062, 0.25, 0.9271], ["O", "4c", 0.0478, 0.25, 0.7141], ["O", "4c", 0.4111, 0.25, 0.2622], ["O", "8d", 0.1617, 0.5383, 0.2879]], "relaxed_in": "r²SCAN+U (U = 1.7 eV on Mn and 2.5 eV on Fe)", "starting_structure": "a calculated one from the Open Quantum Materials Database"}, "values": {"magnetic_order": "antiferromagnetic", "kind_of_order_is_decided_in_this_method": true, "net_moment_μB_per_formula_unit": 0.0, "site_moments_μB": {"Mn": [4.22, -4.22], "Fe": [3.5, -3.5], "O1": [0.04, -0.04], "O2": [0.08, -0.08]}, "list_of_orders": [{"order": "the ground state's order (spins opposed in none of the Fe–Fe pairs at 3.08 Å, all of the Fe–Mn pairs at 3.68 Å and all of the Fe–Fe pairs at 5.86 Å)", "energy_meV_per_magnetic_atom": -17.2}, {"order": "spins opposed in half of the Fe–Fe pairs at 3.08 Å, 3/4 of the Fe–Mn pairs at 3.68 Å and half of the Fe–Fe pairs at 5.86 Å", "energy_meV_per_magnetic_atom": -15.3}, {"order": "spins opposed in all of the Fe–Fe pairs at 3.08 Å, half of the Fe–Mn pairs at 3.68 Å and none of the Fe–Fe pairs at 5.86 Å", "energy_meV_per_magnetic_atom": -14.0}, {"order": "Fe opposed to Mn (spins opposed in none of the Fe–Fe pairs at 3.08 Å, all of the Fe–Mn pairs at 3.68 Å and none of the Fe–Fe pairs at 5.86 Å)", "energy_meV_per_magnetic_atom": -11.6}, {"order": "parallel spins", "energy_meV_per_magnetic_atom": 0}]}, "ground_state": {"method": "r²SCAN+U", "program": "dft", "energy_above_hull_meV_per_atom": 0}, "notes_on_the_results": {"notes": ["By their coarse meshes of k-points, the list's energies can be several meV off.", "Spins are parallel out to 3.35 Å, and opposed in all of the Fe–Mn pairs at 3.68 Å and in all at 3.74 Å. The spins form alternating (001) layers, 2.4 Å apart.", "This is the lowest state found from 37 collinear starts. The list's distances and energies, per Mn or Fe atom, are from rougher runs with fewer k-points, on the structure relaxed from parallel spins. With the two compared states relaxed and with the full k-points, this state lies 17.7 meV per Mn or Fe atom below parallel spins. The list leaves out further states, from −13.9 up.", "The electrons with a U may settle in several states, and this is the lowest that a search found in this cell."]}}